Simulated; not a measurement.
{"formula": "ZrCoIrIn", "space_group": "F-43m", "property": "surface energy and work function", "of": {"face": "(1 1 1)", "terminations": ["Co, with In at 0.93 Å beneath it as cut", "Zr, with Ir at 0.93 Å beneath it as cut"]}, "method": {"name": "r²SCAN on a slab", "program": "dft", "known_error": "In our r²SCAN tests on four faces of Fe and Ni, work functions were 0.25 to 1.0 eV too low, and Fe's mean surface energy matched measurement; other magnets' are untested."}, "notes": ["The slab was started in the crystal's magnetic order, and no other was tried at the face.", "The surface stress is rough: in our test on one face of a metal, it went from 0.8 to 1.9 N/m with the mesh and the thickness.", "The moments are sizes, for each element's outermost atoms, however deep those lie. Each is within a sphere whose radius is about 0.4 of its atom's shortest bond, so a change in that bond at the face changes the value by that alone.", "The cut breaks 16.8 Co–Ir (3.21 Å), 16.8 Zr–Co (2.78 Å), 16.8 Zr–In (3.21 Å), 5.6 Co–In (2.78 Å), 5.6 Ir–In (2.78 Å) and 5.6 Zr–Ir (2.78 Å) bonds per nm², for the two new faces together.", "The slab's two sides differ, so its energy and stress are their means, and any pair of numbers is in the order of the terminations.", "The slab is bare and stoichiometric. A learned potential (PET-OMat) chose its cut and starting positions, from which r²SCAN relaxed it, with its middle held. A reconstruction may have been missed, and no other thickness was tried.", "The values leave out spin–orbit coupling.", "The remaining notes are on the crystal's structure and ground state.", "r²SCAN can give a metal moments that are too large, or that the real one lacks, and can choose the wrong order."], "values": {"mean_surface_energy_J_per_m2": 2.07, "work_function_eV": [3.75, 2.96], "mean_tensile_surface_stress_averaged_over_directions_N_per_m": 2.1, "outer_atoms_move_out_from_slab_middle_A": [{"Co": -0.29}, {"Zr": -0.14}], "moment_within_spheres_of_topmost_atoms_μB": [{"Co": 1.87}, {"Co": 1.46}], "their_moment_within_spheres_in_the_crystal_μB": [{"Co": 1.6}, {"Co": 1.6}]}, "structure": {"cell": {"a": 6.424}, "sites": [["Zr", "4a", 0, 0, 0], ["Co", "4c", 0.25, 0.25, 0.25], ["Ir", "4d", 0.75, 0.75, 0.75], ["In", "4b", 0.5, 0.5, 0.5]], "relaxed_in": "r²SCAN", "starting_structure": "a calculated one from the Open Quantum Materials Database", "slab": {"atoms": 24, "thickness_A": 11.1, "surface_cell": {"a": 4.54, "b": 7.87, "gamma": 90.0}}}, "ground_state": {"method": "r²SCAN", "program": "dft", "energy_above_hull_meV_per_atom": 0, "magnetic_order": "antiferromagnetic"}, "notes_on_the_results": {"notes": ["Another cut of this face gives 1.99 J/m², as the mean of its two sides."]}, "run_times": {"this_property": ["The learned potential PET-OMat, first guess at the structure, which DFT may not use (8 atoms): 8 s on 4 vCPUs (AMD EPYC).", "The learned potential PET-OMat, screening and relaxations of candidate slabs, 3 runs (at most 96 atoms): from 25 s (1 face) to 1.8 min (8 faces) on 16 vCPUs, summing to 3.0 min.", "r²SCAN relaxation in a fixed cell, 5 runs (spin-polarised, cell with vacuum): from 7.7 min (16 atoms, 64 k-points, 6 steps) to 30 min (32 atoms, 36 k-points, 5 steps) on 16 vCPUs, summing to 1.8 h.", "r²SCAN single point, 9 runs (spin-polarised): from 57 s (8 atoms, 1,584 k-points) to 13 min (32 atoms, 81 k-points, cell with vacuum) on 16 vCPUs, summing to 50 min.", "Together these used 43 vCPU-hours.", "These runs were for 5 cuts of its faces together."]}}